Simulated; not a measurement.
{"subject": "a clean grain boundary", "material": "Ti (hcp)", "boundary": "(21-33) twin boundary", "method": "Plane-wave PAW DFT in our DFT code, at 0 K, without vibrations or spin–orbit coupling, with r²SCAN from a ferromagnetic start, as it made the boundary magnetic. The cell is a periodic bicrystal of 60 atoms, with two equivalent boundaries about 12 Å apart. r²SCAN relaxed its atoms (to 0.01 eV/Å, from a shaken start in place of the program's test for saddles) and its third vector, with the other two held at r²SCAN's bulk lattice. The boundary's energy is the bicrystal's excess over the perfect crystal, on the same k-points in the plane. The work of separation is the energy to part one boundary into two faces in the same repeat, so it has no plastic work and no larger reconstruction. The faces are as the cut leaves them, and may keep part of the boundary. r²SCAN relaxed the faces on a coarser mesh, and their energy is on the bicrystal's. The values in PBEsol and RPBE are single points on r²SCAN's structures, scaled evenly to each method's own bulk volume. The bicrystal's mesh has 78 k-points, a Gaussian smearing of 0.15 eV is extrapolated to none, and the smooth cutoff's middle is 450 eV in r²SCAN, 450 eV in PBEsol and 450 eV in RPBE. The search for lower electronic states was on for these energies.", "search": "Potentials only proposed the structures. 8,587 trials, many with annealing, varied the grains' slide and the boundary's number of atoms, in repeats of up to 2 coincidence cells. Most ran on the learned potential NEP89, and the learned potential PET-MAD ranked the best. The first two searches, which were independent, did not end on the same energy. r²SCAN relaxed 3 candidates, and this is the lowest that ended soundly, or the simplest within 0.003 J/m² plus 0.7% of it. The cut is the weakest that the potential found among 47 flat and wavy ones, with the two weakest compared in r²SCAN.", "lab_check": "This sort missed its lab check, of clean boundaries in metals. The median of three of our higher-energy boundaries stood for a polycrystal. The energies were measured hot, and ours are at 0 K. Works of separation are unchecked.", "our_tests": "These are of samples from all our crystals. Of 62 boundaries searched again, about three times as long and from other seeds, 4 fell by 3 to 5% in energy and no other by over 1%. In 30, grains 1.7 times as thick changed the energy by 1.3% on average (at most 6.5%), and the excess volume by 0.03 Å (10% of its mean). Relaxing 13 again, with no symmetry and the program's own tolerances and test for saddles, left 12 within 0.5%, while one grain of the other transformed. On six, VASP's r²SCAN was within 3% of our DFT code's in the work of separation, and in the energy within 4%, or 0.003 J/m² for a twin of 0.02.", "doubts": ["In our r²SCAN single points the ω phase lies about 15 meV an atom below hcp, so an ω-like core would be favoured.", "In r²SCAN and RPBE the bicrystal is spin-polarised.", "Some of these results are doubtful; see the notes after them."], "geometry": {"relation": "The upper grain is the lower one turned by 180° about the boundary's normal.", "disorientation_deg": 67, "lower_grain's_directions": {"x": "[11-2-3]"}, "r²SCAN_lattice_constants_A": [2.936, 2.936, 4.638], "in_series": ["twins by 180° about the boundary's normal"]}, "boundary_energy_J_m2": {"r²SCAN": 0.747, "PBEsol": 0.711, "RPBE": 0.738}, "work_of_separation_J_m2": {"r²SCAN": 3.47, "PBEsol": 3.86, "RPBE": 3.08}, "agreement": "The methods agree on the sign of the boundary's energy, and span 5% of r²SCAN's value. The methods agree on the sign of the work of separation, and span 22% of r²SCAN's value.", "r²SCAN_plain_faces": {"about": "r²SCAN relaxed the perfect crystal's slab, 14 Å thick or more and in its smallest repeat, at the flat cut on this plane that the potential found weakest. Where the grains' planes differ, it's the mean of their two slabs. The work to those faces is the work of that cleaving less the boundary's energy.", "work_of_cleaving_the_perfect_crystal_J_m2": 4.2, "work_of_separation_to_those_faces_J_m2": 3.46}, "r²SCAN_form": {"about": "A bond joins atoms within 3.52 Å. An atom is disturbed if its nearest shells, of twelve or more atoms, lie, as a root mean square, over a tenth of the shortest bond from their places in either grain. A hole's radius is the distance from its middle to the nearest nucleus. Counts are for one boundary.", "excess_volume_A3_per_A2": 0.04, "repeat_in_coincidence_cells": 1, "repeat's_area_A2": 42.4, "the_boundary's_plane_is": "no mirror or glide plane", "disturbed_atoms_per_nm2": 42.4, "net_bonds_missing_per_nm2": -4.7, "bonds_cut_in_separation_per_nm2": 56.6, "shortest_distances_A": {"bicrystal": {"Ti–Ti": 2.55}, "bulk": {"Ti–Ti": 2.87}}, "roomiest_hole's_radius_A": {"bicrystal": 2.06, "bulk": 2.05}}, "r²SCAN_sites": {"about": "The 12 most disturbed of the boundary's unlike sites, and then the bulk's.", "columns": ["element", "height_over_the_boundary_A", "in_each_repeat", "bonds", "shortest_bond_A", "mean_bond_A", "voronoi_volume_A3", "moment_muB"], "rows": [["Ti", 0.53, 1, 12, 2.62, 2.93, 16.8, 0.61], ["Ti", 0.14, 1, 13, 2.63, 3.03, 17.9, 0.5], ["Ti", -0.73, 1, 13, 2.62, 3.01, 17.6, -0.18], ["Ti", 0.31, 1, 13, 2.62, 3.03, 18.5, 0.78], ["Ti", 0.32, 1, 12, 2.55, 2.9, 16.6, -0.09], ["Ti", -0.93, 1, 13, 2.55, 3.01, 17.3, 0.39], ["Ti", 1.61, 1, 12, 2.73, 2.92, 17.4, 0.18], ["Ti", 1.62, 1, 12, 2.62, 2.9, 16.9, -0.16], ["Ti", 2.49, 1, 11, 2.7, 2.88, 17.4, -0.35], ["Ti", -1.92, 1, 12, 2.65, 2.89, 16.5, -0.16], ["Ti", -2.48, 1, 12, 2.58, 2.92, 16.9, -0.12], ["Ti", -2.25, 1, 13, 2.75, 3.0, 18.0, 0.03], ["Ti", "bulk", null, 12, 2.87, 2.9, 17.3, 0.0]]}, "r²SCAN_other_forms": [{"repeat_in_coincidence_cells": 1, "boundary_energy_J_m2": 0.782, "excess_volume_A3_per_A2": 0.17}, {"repeat_in_coincidence_cells": 1, "boundary_energy_J_m2": 0.797, "excess_volume_A3_per_A2": 0.16}], "r²SCAN_structure": {"about": "The relaxed bicrystal, in Cartesian Å. One boundary lies at z = 12.28, and the other at about 0.", "cell": [[5.489, 0.0, 0.0], [0.785, 7.727, 0.0], [0.0, 0.0, 24.556]], "atoms": ["Ti 1.11 5.01 0.14", "Ti 3.49 3.91 0.31", "Ti 3.13 1.06 0.32", "Ti 5.67 2.48 0.53", "Ti 4.69 6.31 1.61", "Ti 1.98 7.26 1.62", "Ti 2.09 2.29 2.49", "Ti 4.69 1.30 2.72", "Ti 2.61 4.95 3.04", "Ti 5.31 3.98 3.13", "Ti 3.43 7.55 3.97", "Ti 6.17 6.70 4.14", "Ti 3.53 2.56 4.94", "Ti 0.76 1.73 5.00", "Ti 4.22 5.25 5.55", "Ti 1.46 4.42 5.63", "Ti 4.25 0.23 6.42", "Ti 2.28 7.14 6.60", "Ti 5.14 2.96 7.32", "Ti 2.35 2.08 7.51", "Ti 5.79 5.60 7.99", "Ti 3.02 4.73 8.06", "Ti 0.25 0.63 8.89", "Ti 3.82 7.47 8.99", "Ti 3.94 2.71 9.80", "Ti 1.21 3.21 10.02", "Ti 1.96 5.84 10.36", "Ti 4.66 5.26 10.55", "Ti 2.61 1.14 11.34", "Ti 5.38 0.10 11.55", "Ti 5.17 2.71 12.42", "Ti 2.79 3.81 12.59", "Ti 3.15 6.66 12.60", "Ti 0.60 5.25 12.81", "Ti 1.58 1.41 13.89", "Ti 4.29 0.47 13.90", "Ti 4.18 5.44 14.77", "Ti 1.59 6.42 15.00", "Ti 3.67 2.78 15.32", "Ti 0.97 3.75 15.41", "Ti 2.84 0.17 16.25", "Ti 0.11 1.03 16.42", "Ti 2.75 5.17 17.22", "Ti 5.52 6.00 17.28", "Ti 2.05 2.48 17.83", "Ti 4.82 3.31 17.91", "Ti 2.02 7.50 18.70", "Ti 3.99 0.59 18.87", "Ti 1.14 4.77 19.59", "Ti 3.92 5.65 19.79", "Ti 0.49 2.13 20.27", "Ti 3.26 3.00 20.33", "Ti 6.02 7.10 21.17", "Ti 2.46 0.26 21.27", "Ti 2.33 5.01 22.07", "Ti 5.06 4.51 22.30", "Ti 4.32 1.89 22.64", "Ti 1.61 2.47 22.82", "Ti 3.66 6.59 23.62", "Ti 0.89 7.62 23.82"]}, "notes_on_the_results": {"doubts": ["Few or none of the search's random starts led straight to this form, so a lower one may well exist.", "The grains are distorted even in their middles (an atom's neighbours lie up to 0.19 Å from their places), so the two boundaries interact. ", "Its other forms may differ from it only in their grains' thickness.", "60% of the cell's atoms fit neither grain, so this is a wide layer, perhaps of another phase, whose energy needn't be a sharp boundary's and may depend on the cell.", "In r²SCAN, PBEsol and RPBE the cleaved cell is spin-polarised."]}, "run_times": ["search for the boundary's low forms, on the learned potential NEP89 (in LAMMPS) and the learned potential PET-MAD, 4 runs: 779 to 1,044 s each on 16 vCPUs (AMD EPYC).", "r²SCAN relaxation of the bulk, in our DFT code (2 atoms): 21 s on 16 vCPUs (AMD EPYC).", "r²SCAN relaxation of one form of the boundary, with single points of it and of the perfect crystal, in our DFT code, 3 runs (60 to 68 atoms): 264 to 564 s each on 16 vCPUs (AMD EPYC, AMD EPYC 9755, Intel Xeon).", "r²SCAN single points of the bicrystal and the perfect crystal, in our DFT code (60 atoms): 3,549 s on 16 vCPUs (Intel Xeon).", "search for the weakest cut, on the learned potential PET-MAD, 2 runs (60 atoms): 77 to 95 s each on 16 vCPUs (AMD EPYC).", "r²SCAN relaxation and single point of the cleaved cell, in our DFT code, 2 runs (60 atoms): 6,908 to 19,123 s each on 16 vCPUs (AMD EPYC, Intel Xeon).", "r²SCAN relaxation of one form of the boundary, with single points of it and of the perfect crystal, in our DFT code, 3 runs (60 to 68 atoms): 69 to 92 s each on one H100.", "r²SCAN single points of the bicrystal and the perfect crystal, in our DFT code, 3 runs (60 to 68 atoms): 62 to 70 s each on one H100.", "r²SCAN relaxation and single point of the cleaved cell, in our DFT code, 3 runs (36 to 60 atoms): 127 to 341 s each on one H100.", "PBEsol relaxation of the bulk, in our DFT code (2 atoms): 16 s on 16 vCPUs (AMD EPYC).", "PBEsol single points of the bicrystal and the perfect crystal, in our DFT code (60 atoms): 20 s on one H100.", "PBEsol single point of the cleaved cell, in our DFT code (60 atoms): 36 s on one H100.", "RPBE relaxation of the bulk, in our DFT code (2 atoms): 20 s on 16 vCPUs (AMD EPYC).", "RPBE single points of the bicrystal and the perfect crystal, in our DFT code (60 atoms): 31 s on one H100.", "RPBE single point of the cleaved cell, in our DFT code (60 atoms): 81 s on one H100.", "search for the perfect crystal's weakest flat cut, on the learned potential PET-MAD (36 atoms): 32 s on 8 vCPUs (AMD EPYC)."]}